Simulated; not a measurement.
{"formula": "Ba2TiOF6", "space_group": "Cc", "property": "point defect", "of": {"defect": "Ba vacancy", "site": ["Ba", "4a", 0, 0.1203, 0]}, "method": {"name": "r²SCAN supercell at one k-point, searched from several starting structures in PBEsol, corrected for its size, and set against HSE06's band edges", "program": "VASP 6.6.1, with our DFT code for the band edges and the permittivity, and pydefect 0.10.1 for the correction", "known_error": "This sort of defect wasn't checked systematically, but donors' levels deeper than 0.1 eV were 0.4 eV from measured ones on average, and anion vacancies' 0.6 eV, and localised holes were up to 0.8 eV too deep; formation energies were 0.5 eV off for Schottky and Frenkel pairs, nearly all in halides, and a like calculation of neutral oxygen vacancies was 0.8 eV off."}, "notes": ["The remaining notes are on the crystal's structure and ground state.", "In a wide-gap oxide of Ti, V, Nb, Ta, Mo or W, the gap in r²SCAN is typically 0 to 15% below the measured edge of absorption, by our tests."], "caution": "Some of these results are doubtful; see the notes after them.", "structure": {"cell": {"a": 11.411, "b": 9.306, "c": 7.224, "beta": 126.73}, "sites": [["Ba", "4a", 0, 0.1203, 0], ["Ba", "4a", 0.2027, 0.3265, 0.655], ["Ti", "4a", 0.3767, 0.0063, 0.569], ["O", "4a", 0.3723, 0.0632, 0.7934], ["F", "4a", 0.0018, 0.1456, 0.3719], ["F", "4a", 0.0584, 0.4053, 0.1771], ["F", "4a", 0.1872, 0.0863, 0.8903], ["F", "4a", 0.2814, 0.1823, 0.3906], ["F", "4a", 0.3165, 0.4585, 0.0477], ["F", "4a", 0.4769, 0.1687, 0.209]], "relaxed_in": "r²SCAN", "starting_structure": "a measured one from the Crystallography Open Database"}, "values": {"host_band_gap_eV": 5.86, "stable_charges": [2, 1, -1, -2], "further_charges_may_be_stable": true, "transition_levels": [{"charges": "+2/+1", "above_valence_band_eV": 0.75, "below_conduction_band_eV": 5.11}, {"charges": "+1/-1", "above_valence_band_eV": null, "below_conduction_band_eV": null}, {"charges": "-1/-2", "above_valence_band_eV": 2.42, "below_conduction_band_eV": 3.44, "kind": "hole localised at the defect"}], "formation_energy_with_fermi_level_at_valence_band_top_eV": {"+2": 2.75, "+1": 3.5, "0": 4.93, "-1": 6.29, "-2": 8.71}, "formation_energy_with_fermi_level_in_mid_gap_eV": 2.85, "growth_for_these_energies": {"favours_the_defect": "most", "chemical_potentials_from_elements_at_0_K_eV": {"Ba": -7.05}, "in_equilibrium_with": ["the phases into which the crystal would decompose, in its place", "O₂ gas at 1000 K and 1 bar", "solid BaF₂ from the Materials Project", "solid BaTiOF₄ from the Materials Project", "solid BaTiF₆ from the Materials Project"]}, "opposite_growth": {"chemical_potentials_from_elements_at_0_K_eV": {"Ba": -3.35}, "in_equilibrium_with": ["the phases into which the crystal would decompose, in its place", "solid BaF₂ from the Materials Project", "solid BaTiOF₄ from the Materials Project", "solid Ti₂O₃ from the Materials Project", "solid BaTiF₅ from our own calculations"], "adds_to_formation_energy_eV": 3.7}, "unpaired_electrons": {"+2": 0, "+1": 1, "-1": 1, "-2": 0}, "capture_of_a_carrier": {"charge_before": -1, "captures": "electron", "zero_phonon_line_eV": 3.44, "relaxation_energy_eV": 2.36, "mean_phonon_energy_meV": 49, "huang_rhys_factor": 48.6, "classical_barrier_to_nonradiative_capture_eV": 0.12, "emission_peak_if_radiative_eV": 1.08, "emission_width_at_300_K_eV": 0.93}}, "ground_state": {"method": "r²SCAN", "program": "our DFT code", "energy_above_hull_meV_per_atom": 7, "magnetic_order": "none"}, "notes_on_the_results": {"notes": ["Charges from +4 to −2 were calculated, in a supercell of 80 atoms whose images lie 11.4 Å apart. There, at one mean-value k-point, away from Γ, VASP relaxed 62 defect structures with PBEsol, and then, with r²SCAN, the best at each charge that the defect held. A relaxation stops, often at its first step in the second functional, once it is predicted to gain under 4 meV more in the first or 8 meV in the second, and that gain is counted. One that runs out of steps may have up to 50 meV left. The size correction (after Kumagai and Oba) uses a static permittivity of 10.6 to 13.0 by axis. Of two sites it is on the one that is lowest at a charge of −2, by 0.33 eV in PBEsol. Its other charges were started only there, and on another site its levels may differ.", "Aligned by the mean electrostatic potential, HSE06's valence-band top lies 0.86 eV below r²SCAN's, and its conduction-band bottom 0.58 eV above r²SCAN's, whose gap is 4.42 eV with the supercell's settings. Unless it is said below, a deep level stays put while those edges move, so its depth changes by that edge's shift.", "The level (+1/−1) isn't settled, since if the localised hole comes out too deep, it comes out too near the valence band. The crossing (+1/−2) doesn't depend on that, and lies 1.74 eV above the valence-band top. At the level (−1/−2) the hole is localised on a pair of F that were 2.77 Å apart. Its energy is taken from the orbital that it empties, in the distorted cell with that orbital filled, since r²SCAN would spread it out, and moves with the valence-band top from r²SCAN to HSE06.", "At a charge of −2, its 10 nearest F (at first 2.65 to 3.00 Å away) move by 0.1 to 0.6 Å outwards. At a charge of +1, with one unpaired electron and 80% of the atoms' spin on one O, one F atom nearby moves 1.2 Å away from the site, and then has 1 O at 1.47 Å, while 2 other F atoms move 0.6 Å. At a charge of +2, one F atom nearby moves 1.3 Å, and then has 1 O at 1.46 Å, while one other F atom moves 1.2 Å away from the site, and 4 atoms have between them formed 2 F–O bonds of 1.46 Å. At a charge of −1 the defect has the localised hole. It is shared by two F, which close from 2.77 to 2.02 Å and hold 48% of its orbital each.", "At a charge of 0 it or the atoms near it can rearrange, but the best such structure that was found misses being stable by 0.04 eV where it comes nearest: one F atom nearby moves 1.2 Å away from the site, and then has 1 O at 1.47 Å.", "These energies put the crystal 7 meV per atom above its competing phases of other formulas, which is within the functional's error, so it is taken as level with them, which narrows the chemical potentials' range or fixes them.", "At a charge of −1 the defect can capture an electron from the conduction-band bottom, which frees 3.44 eV. The atoms then move, by 5.1 amu^½ Å in mass-weighted distance, and give 2.36 eV to phonons, so the emission peaks at 1.08 eV. Of that relaxation, 0.46 eV is the correction for the cell's size, mostly for the ions' polarisation beyond it. The motion and its forces are only those within the cell. By the forces that set off that motion, the phonons' mean energy is 49 meV, and so the Huang–Rhys factor is 49. That makes the band 0.80 eV wide at half its height in the cold, and 0.93 eV at 300 K. The two states' parabolas cross 0.12 eV up, which is the classical barrier to capture without light. Any error in HSE06's gap passes into these energies. Stiff modes rule the phonons' mean energy, so the Huang–Rhys factor is a lower bound. The electron is taken from its band's edge, though by this method it first traps itself in this crystal, by 1.29 eV, which would lower the zero-phonon line by as much. In our tests in GaN, this method's emission peaks were 0.15 to 0.9 eV too low.", "At a charge of +4, +3, +2 and 0 at least one starting structure didn't settle, or rearranged the whole cell, and is left out. At a charge of 0 or above, the vacancy's holes can bond the anions around it in many ways. So further starting structures brought those anions together, or moved one towards the empty site. The most promising new structures, if any, were also relaxed in r²SCAN, and count where it finds them clearly lower. A still lower one isn't ruled out.", "By this method a hole also traps itself in the perfect crystal, by 1.62 eV, so no more than the rest of its depth binds it to the defect.", "These numbers aren't settled, and are only for information. Counted from the valence-band top, the runs put the level (+1/−1) at 1.40 eV.", "With the Fermi level at the valence-band top, the formation energy is 3.78 eV at a charge of +4. By these runs that charge is never stable, and in a larger cell the defect may not keep it.", "F₂ and O₂ are taken as no richer than at 1000 K and 1 bar, and all else is at 0 K. With the Fermi level less than 1.51 eV below the conduction-band bottom its energy is below zero, so it would form until it had pushed the Fermi level back.", "The level (+2/+1) lies inside r²SCAN's own valence band, and would leave the gap if it moved with that edge to HSE06's. By this method, the last hole at a charge of +2 is bound hardly more deeply, if at all, than one that traps itself in the perfect crystal, which gains 1.62 eV with its self-interaction avoided. So it may belong or pass to the host, and that charge may not be stable. Only the nearest neighbours are listed, so longer bonds may be left out. In such a compound of Ti, HSE06's gap may be too wide as well as too narrow, and the levels' depths err with it. The edges' error also passes into the formation energies of charged states, and of those with a shallow or localised carrier."]}, "run_times": {"this_property": ["Our DFT code, r²SCAN single point (20 atoms, 32 k-points): 17 s on 4 vCPUs (AMD EPYC).", "Our DFT code, HSE06 single point with band energies (20 atoms, 18 k-points, bands at 2 k-points): 73 s on 16 vCPUs (AMD EPYC).", "Our DFT code, r²SCAN single point with band energies (20 atoms, 60 k-points, bands at 4 k-points): 47 s on 4 vCPUs (AMD EPYC).", "Our DFT code, r²SCAN DFPT Γ-point phonons, permittivity and Born charges with their ground state (20 atoms, 32 k-points, further k-points of its own for the field's response): 53 s on 16 vCPUs (AMD EPYC).", "pydefect, finite-size charge corrections, 37 runs: 2 to 3 s each on 4 vCPUs, summing to 87 s.", "Its runs, timed or not, include those on the perfect crystal, and any on an element, but not those behind its hull of competing phases."]}}